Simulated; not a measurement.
{"material": "amorphous Zr₇₆Fe₂₄", "nominal_atomic_percent": {"Fe": 24.0, "Zr": 76.0}, "how_its_cells_were_made": "The learned potential PET-OMat-S 1.0 cooled 6 melts of about 100 atoms (starting temperature 1700 to 1900 K) at 13 to 15 K/ps, with its pressure corrected to DFT's, to 45% of their starting temperature, and then to 300 K in a few ps. VASP, in r²SCAN at one k-point, with collinear spin from a ferromagnetic start, then relaxed each glass's atoms and volume at 0 K. So fast a quench leaves more disorder than a real glass has, and the composition may really crystallise or unmix.", "cell": "Number 1 of 6. One cell's values scatter about the glass's.", "atoms_in_the_cell": {"Fe": 24, "Zr": 76}, "structure": {"method": "A learned potential's quench, relaxed in r²SCAN by VASP.", "cubic_cell_side_angstrom": 12.669, "positions_angstrom": {"Fe": [[7.92, 7.95, 12.01], [7.39, 3.84, 11.59], [10.8, 7.27, 10.78], [11.9, 11.1, 10.87], [5.45, 5.48, 2.17], [1.64, 0.63, 8.69], [0.73, 12.58, 1.97], [2.47, 8.3, 12.11], [8.49, 12.49, 5.41], [11.84, 2.6, 11.52], [8.35, 0.42, 0.47], [8.17, 11.55, 7.69], [5.43, 1.14, 5.32], [9.28, 1.1, 2.75], [10.04, 7.19, 0.38], [3.25, 2.41, 11.89], [2.74, 4.13, 7.79], [9.27, 6.79, 5.57], [8.98, 11.17, 1.58], [5.26, 7.74, 2.73], [2.88, 11.62, 1.86], [1.52, 6.33, 6.13], [12.27, 5.37, 10.91], [6.0, 8.94, 10.87]], "Zr": [[7.45, 3.64, 8.92], [3.77, 6.37, 7.67], [9.18, 1.39, 7.95], [11.89, 0.64, 9.44], [2.82, 8.68, 2.02], [11.02, 12.46, 0.03], [7.33, 6.41, 7.48], [11.61, 2.07, 1.67], [10.6, 1.84, 5.3], [6.15, 11.21, 5.67], [10.27, 9.55, 12.07], [10.6, 6.97, 8.08], [6.14, 0.95, 7.87], [5.42, 3.96, 6.44], [9.24, 4.36, 6.52], [3.62, 11.35, 7.35], [7.65, 2.31, 5.03], [7.67, 2.81, 1.53], [5.57, 8.81, 7.58], [8.88, 10.19, 4.06], [0.76, 10.35, 0.28], [1.35, 0.62, 12.08], [3.79, 10.63, 12.19], [0.34, 4.47, 2.93], [1.07, 3.89, 12.62], [0.65, 1.49, 4.32], [1.41, 2.91, 9.79], [4.98, 3.07, 3.41], [8.91, 5.7, 10.55], [3.58, 9.3, 5.07], [10.25, 6.87, 3.18], [1.1, 10.64, 3.9], [1.34, 8.77, 7.31], [0.75, 5.77, 8.5], [11.22, 9.94, 8.8], [10.68, 11.67, 6.37], [0.33, 6.96, 0.53], [8.7, 9.14, 6.75], [2.41, 3.98, 5.17], [5.97, 11.05, 9.46], [0.88, 12.1, 6.66], [9.46, 2.27, 11.36], [5.07, 3.99, 12.61], [4.56, 3.47, 9.51], [2.96, 5.53, 1.64], [5.36, 10.31, 2.53], [7.64, 5.73, 0.83], [1.57, 11.03, 9.8], [10.94, 3.82, 9.15], [7.9, 8.54, 1.84], [3.53, 12.62, 4.22], [8.31, 8.78, 9.64], [6.91, 0.08, 2.96], [6.61, 1.29, 11.07], [4.71, 0.7, 0.79], [0.47, 8.27, 10.43], [2.82, 5.8, 10.94], [11.48, 9.24, 2.26], [7.02, 10.84, 12.4], [11.11, 12.05, 3.24], [10.62, 4.68, 0.28], [7.26, 5.26, 4.01], [0.24, 2.75, 7.05], [9.05, 11.92, 10.21], [2.35, 2.12, 2.07], [11.47, 8.81, 5.41], [3.81, 0.51, 10.11], [0.98, 7.41, 3.87], [9.9, 4.01, 3.35], [11.82, 5.37, 5.6], [6.56, 8.06, 4.83], [5.08, 7.67, 0.18], [3.18, 1.68, 6.97], [3.59, 8.66, 9.75], [5.88, 6.28, 10.17], [4.03, 6.31, 4.5]]}}, "density": {"method": "The volume that VASP's r²SCAN gave after the learned potential's quench.", "known_error": "Against 31 measured amorphous metals it was 3% high on average, and its root-mean-square error in a change was 9%.", "g_per_cm3": 6.76}}